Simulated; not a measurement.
{"formula": "CsRbSnTeSe2", "space_group": "C2/m", "property": "Mössbauer parameters", "of": {"nucleus": "119Sn"}, "method": {"name": "r²SCAN+rVV10", "program": "dft", "known_error": "In our tests its isomer shifts missed 27 measured ones by 0.12 mm/s on average, and its splittings were typically a quarter off, and too large for tin(II)."}, "notes": ["The parameters are for atoms at rest. Velocities are for the γ ray of 23.87 keV. The splitting has the sign of eQVzz, for the excited level's tabulated quadrupole moment Q of −132 mb (Stone, IAEA, INDC(NDS)-0833, 2021).", "The isomer shift is against CaSnO₃ or SnO₂, from the density at the nucleus by a straight line that is fitted to the measured shifts of 27 sites. How well it ranks similar crystals hasn't been tested.", "Spin–orbit coupling is left out, which can move the gradients at and beside Sn and Te. In our tests it moved some heavy elements' by next to nothing, and Bi's in Bi₂Se₃ by over half.", "The remaining notes are on the crystal's structure and ground state.", "The gap in r²SCAN+rVV10 is typically 20 to 30% too narrow, by our tests."], "values": {"sites": {"Sn": {"isomer_shift_mm_per_s": 1.57, "quadrupole_splitting_mm_per_s": 1.11, "Vzz_1e21_V_per_m2": -12.2, "asymmetry": 0.79, "Vzz_axis": "at 25° to its shortest bond (to Se)"}}}, "structure": {"cell": {"a": 15.136, "b": 7.53, "c": 10.717, "beta": 127.06}, "sites": [["Cs", "4i", 0.1825, 0, 0.8079], ["Rb", "4i", 0.4058, 0, 0.645], ["Sn", "4i", 0.1237, 0, 0.1927], ["Te", "4i", 0.3223, 0, 0.2502], ["Se", "4g", 0, 0.2566, 0], ["Se", "4i", 0.1191, 0, 0.4191]], "relaxed_in": "r²SCAN+rVV10", "starting_structure": "a calculated one from the Open Quantum Materials Database"}, "ground_state": {"method": "r²SCAN+rVV10", "program": "dft", "energy_above_hull_meV_per_atom": 19, "magnetic_order": "none"}, "notes_on_the_results": {"notes": ["By Löwdin's projections, Sn's valence shell holds 1.25 s and 2.14 p electrons, of which the p orbital along the axis of Vzz holds 0.75 electrons, and the two across it 0.69 each on average. These counts move charge from anions to cations, so they compare only between sites with like neighbours, and to about 0.03 electron. In our tests an imbalance of under 0.2 electron followed the gradient poorly. In a few test crystals an s electron was worth about +3.6 mm/s of shift, and a p electron −0.4."]}, "run_times": {"this_property": ["r²SCAN+rVV10 single point with electric field gradients (12 atoms, 96 k-points): 12 s on 16 vCPUs (AMD EPYC).", "r²SCAN+rVV10 single point (12 atoms, 96 k-points): 23 s on 16 vCPUs (Intel Xeon).", "Together these used 9.3 vCPU-minutes."]}}